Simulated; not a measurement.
{"formula": "LiIn(CN2)2", "space_group": "Pbcn", "property": "Bader charges", "method": {"name": "r²SCAN, with Bader's analysis of the density", "program": "our DFT code", "known_error": "In our tests on over 100 crystals, our DFT code's and VASP's mean charges of an element differed by 0.01 e in the median, and by about 0.3 e at most, in perchlorates, where our DFT code's match a calculation with all the electrons."}, "notes": ["A Bader charge is not an oxidation state: in a salt it's usually smaller, and in an alloy it also counts how the atoms share the space.", "Our own script averages the atoms' charges, and gives any maximum of the density on a bond between two like atoms of a non-metal or metalloid to those atoms.", "The remaining notes are on the crystal's structure and ground state.", "The gap in r²SCAN is typically 20 to 30% too narrow, by our tests."], "values": {"mean_charges_e": {"Li": 0.92, "In": 1.9, "C": 1.79, "N": -1.6}, "mean_basin_volumes_Å3": {"Li": 3.5, "In": 12.2, "C": 6.5, "N": 16.5}}, "structure": {"cell": {"a": 9.567, "b": 6.756, "c": 5.866}, "sites": [["Li", "4c", 0, 0.1135, 0.25], ["In", "4c", 0, 0.6326, 0.25], ["C", "8d", 0.2505, 0.122, 0.5833], ["N", "8d", 0.1241, 0.1286, 0.5905], ["N", "8d", 0.1204, 0.3879, 0.075]], "relaxed_in": "r²SCAN", "starting_structure": "a calculated one from the Materials Project"}, "ground_state": {"method": "r²SCAN", "program": "our DFT code", "energy_above_hull_meV_per_atom": 0, "magnetic_order": "none"}, "run_times": {"this_property": ["Our DFT code, r²SCAN single point with Bader charges (32 atoms, 96 k-points): 13 s on 16 vCPUs (AMD EPYC)."]}}